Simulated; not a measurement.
{"formula": "Bi6Cr5Se16", "space_group": "P-1", "property": "relaxed structure and formation energy", "method": {"name": "r²SCAN", "program": "dft", "known_error": "On magnetic metals in our tests, it missed measured formation enthalpies by 0.08 eV per atom and volumes by 2% on average. Its competing phases and elements may have used any of our builds. Put on one zero, their energies agreed within 0.13 meV per atom in nine of ten, but about one magnetic run in fifty ended in another state."}, "notes": ["A learned potential took the relaxation's first steps, and DFT finished it. No distortion of lower symmetry was looked for, except any that an order of spins or orbitals brings, so the crystal may be unstable against one.", "The values with spin–orbit coupling rest on a further run, with no atom moved and the spins started along c. All the others leave it out. In our tests on four compounds of Pb, formation energies lay 0.12 eV per atom below measured enthalpies on average without the coupling, and 0.03 below with it.", "The hull is built from a list of measured and predicted phases of these elements, in the same method. Most of those were relaxed by a learned potential and then loosely by DFT, which in a few left the potential's cell as it was.", "In our tests the cohesive energies of 22 transition metals missed by 0.4 eV per atom on average, and a compound carries its elements' errors in proportion.", "Without spin–orbit coupling, which lowers free atoms of Tl, Pb, Bi and Po, the cohesive energy is too high.", "The states at the Fermi level are averaged over about 0.1 eV.", "A label such as Bi1 counts that element's sites, in the structure's order.", "Without a U, r²SCAN can turn an insulating sulfide or selenide with moments into a metal, as r²SCAN did GaV₄S₈ in our tests, though most such metals had no gap in HSE06 either.", "r²SCAN can give a metal moments that are too large, or that the real one lacks, and can choose the wrong order."], "caution": "Some of these results are doubtful; see the notes after them.", "values": {"formation_energy_eV_per_atom": -0.569, "energy_above_hull_meV_per_atom": 43, "cohesive_energy_eV_per_atom": 3.22, "band_gap_eV": 0.0, "states_at_fermi_level_per_eV_per_atom": 0.16, "unenhanced_sommerfeld_coefficient_mJ_per_K2_per_mol_of_atoms": 0.38, "density_g_per_cm3": 6.89, "volume_Å3_per_atom": 24.79, "magnetic_order": "ferromagnetic", "kind_of_order_is_decided_in_this_method": false, "net_moment_μB_per_formula_unit": 15.2, "formation_energy_with_spin_orbit_eV_per_atom": -0.53, "band_gap_with_spin_orbit_eV": 0.0, "states_at_fermi_level_with_spin_orbit_per_eV_per_atom": 0.17, "dimensions_of_bonding": 3, "is_polar": false, "nearest_neighbours_Å": {"Cr–Se": 2.49, "Bi–Se": 2.76}, "neighbours": {"Bi1": "6 Se at 2.80 to 3.22 Å [2 more Se at 3.76 to 3.86 Å]", "Bi2": "5 Se at 2.76 to 3.32 Å [2 more Se at 3.69 to 3.73 Å]", "Bi3": "6 Se at 2.80 to 3.54 Å [1 more Se at 3.66 Å]", "Cr1, Cr2 and Cr3": "6 Se at 2.49 to 2.63 Å [CrSe₆ octahedron, angles 85 to 95°]", "Se1, Se5 and Se8": "3 Cr at 2.49 to 2.54 Å and 1 Bi at 2.93 to 3.22 Å", "Se2": "4 Bi at 2.76 to 3.26 Å", "Se3": "3 Cr (1 at 2.50, 1 at 2.55 and 1 at 2.58 Å) and 2 Bi at 3.13 and 3.54 Å", "Se4": "3 Bi (1 at 2.80, 1 at 2.85 and 1 at 2.94 Å)", "Se6": "3 Cr (1 at 2.51, 1 at 2.55 and 1 at 2.63 Å) and 1 Bi at 2.87 Å", "Se7": "4 Bi at 2.80 to 3.32 Å"}, "shortest_distances_of_other_pairs_Å": {"Cr–Cr": 3.63}, "lowest_mixture_of_other_formulas": [{"formula": "Bi2Se3", "space_group": "R-3m", "share_of_atoms": 0.525, "formation_energy_eV_per_atom": -0.431, "structure_is_from": "the Materials Project"}, {"formula": "Cr2Se3", "space_group": "R-3", "share_of_atoms": 0.463, "formation_energy_eV_per_atom": -0.834, "structure_is_from": "the Materials Project"}, {"formula": "Bi", "share_of_atoms": 0.012}], "energy_above_that_mixture_meV_per_atom": 43}, "structure": {"cell": {"a": 6.34, "b": 9.642, "c": 11.638, "alpha": 83.03, "beta": 84.43, "gamma": 71.78}, "sites": [["Bi", "2i", 0.0639, 0.1367, 0.3172], ["Bi", "2i", 0.3027, 0.1759, 0.6435], ["Bi", "2i", 0.3437, 0.4981, 0.3486], ["Cr", "1a", 0, 0, 0], ["Cr", "2i", 0.1986, 0.6011, 0.999], ["Cr", "2i", 0.3964, 0.2027, 0.0001], ["Se", "2i", 0.0829, 0.2161, 0.8796], ["Se", "2i", 0.1038, 0.8332, 0.4142], ["Se", "2i", 0.1227, 0.38, 0.1236], ["Se", "2i", 0.2437, 0.4831, 0.6009], ["Se", "2i", 0.2771, 0.8158, 0.8818], ["Se", "2i", 0.3144, 0.9915, 0.1237], ["Se", "2i", 0.4441, 0.1742, 0.3969], ["Se", "2i", 0.483, 0.4168, 0.8823]], "relaxed_in": "r²SCAN", "before_relaxation": {"source": "a calculated one from the Alexandria database", "space_group": "Cm", "cell": {"a": 6.34, "b": 18.119, "c": 11.668, "beta": 95.38}, "sites": [["Bi", "2a", 0, 0, 0], ["Bi", "2a", 0.2971, 0, 0.6799], ["Bi", "4b", 0.01, 0.3381, 0.0169], ["Bi", "4b", 0.3244, 0.3308, 0.7101], ["Cr", "2a", 0.9109, 0, 0.3605], ["Cr", "4b", 0.4109, 0.1007, 0.358], ["Cr", "4b", 0.4173, 0.2999, 0.3552], ["Se", "2a", 0.2177, 0, 0.2405], ["Se", "2a", 0.4261, 0, 0.9502], ["Se", "2a", 0.5922, 0, 0.4774], ["Se", "2a", 0.8839, 0, 0.7518], ["Se", "4b", 0.1014, 0.0971, 0.4832], ["Se", "4b", 0.1089, 0.3, 0.4754], ["Se", "4b", 0.2221, 0.399, 0.2379], ["Se", "4b", 0.2321, 0.2019, 0.2349], ["Se", "4b", 0.3982, 0.1674, 0.7605], ["Se", "4b", 0.4323, 0.3343, 0.9604]]}}, "notes_on_the_results": {"notes": ["The crystal's relaxation began in space group Cm with 27 atoms in the primitive cell, and didn't keep that symmetry.", "Through its 6 Se, Bi1 shares edges with 3 Bi and 3 Cr, and corners with 4 Bi (Bi–Se–Bi 87 to 139°) and 3 Cr. Through its 5 Se, Bi2 shares edges with 3 Bi, and corners with 5 Bi (Bi–Se–Bi 87 to 156°) and 3 Cr. Through its 6 Se, Bi3 shares edges with 3 Bi and 1 Cr, and corners with 5 Bi (Bi–Se–Bi 91 to 156°) and 4 Cr. Through its 6 Se, Cr1 shares edges with 2 Bi and 6 Cr, and corners with 2 Bi. Through its 6 Se, Cr2 shares edges with 2 Bi and 6 Cr, and corners with 4 Bi. Through its 6 Se, Cr3 shares edges with 1 Bi and 6 Cr, and corners with 5 Bi.", "The formation energy is relative to rhombohedral Bi, antiferromagnetic bcc Cr and trigonal Se.", "Another structure of this formula, one from the Materials Project in space group Cm, lies 2 meV per atom above the crystal, which counts as a tie, and has nearly the same volume.", "The magnetic order is undecided, since an order that lay near or below parallel spins in rougher runs has no final run on this structure."]}, "run_times": {"relaxation_and_ground_state": ["The learned potential PET-OMat, first guess at the structure, which DFT may not use (27 atoms): 9 s on 4 vCPUs (Intel Xeon).", "r²SCAN single point, 50 runs: from 15 s (27 atoms, 16 k-points, spin-polarised) to 11 min (108 atoms, 24 k-points, spin-polarised, light settings) on 16 vCPUs, summing to 96 min.", "r²SCAN relaxation, 10 runs (spin-polarised): from 1.8 min (27 atoms, 60 k-points, 7 steps) to 40 min (108 atoms, 18 k-points, 10 steps) on 16 vCPUs, summing to 1.9 h.", "r²SCAN relaxation, 3 runs (108 atoms, 48 k-points, spin-polarised): from 8.3 min (6 steps) to 28 min (7 steps) on 32 vCPUs, summing to 61 min.", "r²SCAN single point with band energies (27 atoms, 140 k-points, bands at 238 k-points, spin-polarised): 15 min on 16 vCPUs (Intel Xeon).", "r²SCAN single point with density of states (27 atoms, 30 k-points, 240-point k-mesh for the density of states, spin-polarised): 3.4 min on 16 vCPUs (Intel Xeon).", "r²SCAN+SOC single point with density of states (27 atoms, 30 k-points, 240-point k-mesh for the density of states): 5.7 min on 16 vCPUs (AMD EPYC).", "Together these used 95 vCPU-hours."]}}